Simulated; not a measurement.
{"formula": "Zr5Ge4", "space_group": "P4_12_12", "property": "orbital make-up of the electronic states", "method": {"name": "r²SCAN, with Löwdin's projections of the states", "program": "our DFT code", "known_error": "In our tests on 61 crystals, our DFT code and VASP agreed within 0.05 eV on a centre and 1 point on a share nine times in ten, but another choice of orbitals often changes a share by 10 to 60% of itself, and typically moves a centre by 0.1 eV, or by 0.3 for an early metal's d and 0.7 for a metal's p."}, "notes": ["Our DFT code projects the states on free atoms' orbitals, made orthogonal by Löwdin's method, and our own script averages over energy, so counts and shares are approximate.", "A shell's centre is the mean energy of the middle 80% of its filled states, over all its element's atoms, and its marks are the means around their 10% and 90% points. Its count includes its share of the bonds, so a formally empty shell has one too.", "Energies are from the Fermi level, and states are counted down to −17 eV. A shell may have gaps between its marks, so its centre is a mean and needn't be a level. Weight in a distant band can pull a mark far out, and the centre too.", "Densities of states are of both spins, and are converged to about 5%, except beside narrow peaks and in dips. Those at the Fermi level are averaged over about 0.1 eV, so beside a steep edge they take in its tail.", "The rest of the states lies in shells that aren't named, such as most elements' outer s, or in no orbital, as between the atoms. Most metals' empty p shells aren't projected on, so their neighbours' counts and shares take in part of that weight."], "caution": "The crystal's structure or ground state is in some doubt; see the notes after the results.", "values": {"filled_shells": {"Zr 4d": {"electrons_per_atom": 3.1, "centre_eV": -1.92, "lower_mark_eV": -5.9, "upper_mark_eV": -0.3}, "Ge 4s": {"electrons_per_atom": 1.3, "centre_eV": -8.92, "lower_mark_eV": -10.3, "upper_mark_eV": -6.4}, "Ge 4p": {"electrons_per_atom": 3.0, "centre_eV": -2.89, "lower_mark_eV": -5.1, "upper_mark_eV": -1.4}}, "states_at_the_fermi_level_per_eV_per_atom": 0.57, "mean_states_per_eV_per_atom_in_ranges_from_the_fermi_level": {"−1.5 to 0 eV": 0.63, "−0.3 to 0 eV": 0.57, "0 to 0.3 eV": 0.43, "0 to 1.5 eV": 0.39}, "shares_at_the_fermi_level_percent": {"Zr 4d": 85, "Ge 4p": 9, "Ge 4s": 1, "the rest": 5}, "states_at_the_fermi_level_per_eV_per_atom_of_its_element": {"Zr 4d": 0.88, "Ge 4s": 0.008, "Ge 4p": 0.12}}, "structure": {"cell": {"a": 7.259, "c": 13.199}, "sites": [["Zr", "4a", 0.1714, 0.1714, 0], ["Zr", "8b", 0.0009, 0.3448, 0.2191], ["Zr", "8b", 0.0017, 0.8462, 0.1231], ["Ge", "8b", 0.0394, 0.3022, 0.8162], ["Ge", "8b", 0.1408, 0.799, 0.9218]], "relaxed_in": "r²SCAN", "starting_structure": "a calculated one from the Materials Project"}, "ground_state": {"method": "r²SCAN", "program": "our DFT code", "energy_above_hull_meV_per_atom": 0, "magnetic_order": "none"}, "notes_on_the_results": {"notes": ["Within 1.5 eV of the Fermi level the density of states, per eV and atom and averaged over about 0.1 eV, is highest (0.88) at −0.45 eV. It stays above half of that from −1.28 to +0.08 eV. Within 1.5 eV of the Fermi level it is lowest (0.15) at +0.60 eV.", "The remaining notes are on the crystal's structure and ground state.", "Learned potentials relaxed some other structures of this formula and put them higher, and DFT didn't calculate them, so one may still be lower."]}, "run_times": {"this_property": ["Our DFT code, r²SCAN single point with density of states (36 atoms, 75 k-points, 405-point k-mesh for the density of states): 2.6 min on 16 vCPUs (AMD EPYC)."]}}